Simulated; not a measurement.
{"formula": "Rb3Y2CrSe6", "space_group": "C2/m", "property": "orbital make-up of the electronic states", "method": {"name": "r²SCAN+rVV10, with Löwdin's projections of the states", "program": "our DFT code", "known_error": "In our tests on 61 crystals, our DFT code and VASP agreed within 0.05 eV on a centre and 1 point on a share nine times in ten, but another choice of orbitals often changes a share by 10 to 60% of itself, and typically moves a centre by 0.1 eV, or by 0.3 for an early metal's d and 0.7 for a metal's p."}, "notes": ["Our DFT code projects the states on free atoms' orbitals, made orthogonal by Löwdin's method, and our own script averages over energy, so counts and shares are approximate.", "A shell's centre is the mean energy of the middle 80% of its filled states, over all its element's atoms, and its marks are the means around their 10% and 90% points. Its count includes its share of the bonds, so a formally empty shell has one too.", "Energies are from the valence-band top, and states are counted down to −17 eV. A shell may have gaps between its marks, so its centre is a mean and needn't be a level. Weight in a distant band can pull a mark far out, and the centre too.", "The shares of the highest filled and the lowest empty state are means over any states that are degenerate with them. Those within 0.3 eV can differ, since a flatter band nearby can outweigh that state.", "The rest of the states lies in shells that aren't named, such as most elements' outer s, or in no orbital, as between the atoms. Most metals' empty p shells aren't projected on, so their neighbours' counts and shares take in part of that weight.", "The d shell of Y is wide enough to take in part of the neighbours' states, so its weight in the filled states can be too high.", "These states are calculated without spin–orbit coupling, which would split Rb 4p and Se 4p.", "The remaining notes are on the crystal's structure and ground state.", "Without a U, the gap in r²SCAN+rVV10 of a compound with moments on an open d shell can be several times too narrow.", "r²SCAN+rVV10 can choose the wrong magnetic order, or give one to a crystal that really has none."], "caution": "The crystal's structure or ground state is in some doubt; see the notes after the results.", "structure": {"cell": {"a": 7.062, "b": 12.237, "c": 8.209, "beta": 106.76}, "sites": [["Rb", "2a", 0, 0, 0], ["Rb", "4g", 0, 0.3263, 0], ["Y", "4h", 0, 0.166, 0.5], ["Cr", "2d", 0, 0.5, 0.5], ["Se", "4i", 0.2553, 0, 0.692], ["Se", "8j", 0.2175, 0.3454, 0.6889]], "relaxed_in": "r²SCAN+rVV10", "starting_structure": "a calculated one from the Alexandria database"}, "values": {"filled_shells": {"Rb 4p": {"electrons_per_atom": 6.0, "centre_eV": -10.87, "lower_mark_eV": -11.5, "upper_mark_eV": -10.6}, "Y 4d": {"electrons_per_atom": 1.7, "centre_eV": null, "lower_mark_eV": null, "upper_mark_eV": -1.1}, "Cr 3d": {"electrons_per_atom": 4.6, "centre_eV": -1.76, "lower_mark_eV": -3.2, "upper_mark_eV": -0.7}, "Se 4p": {"electrons_per_atom": 4.9, "centre_eV": -1.77, "lower_mark_eV": -3.1, "upper_mark_eV": -0.6}}, "shares_within_0.3_eV_of_the_valence_band_top_percent": {"Se 4p": 91, "Cr 3d": 4, "Y 4d": 2, "the rest": 2}, "shares_within_0.3_eV_of_the_conduction_band_bottom_percent": {"Cr 3d": 49, "Se 4p": 36, "Y 4d": 7, "the rest": 9}, "shares_of_the_highest_filled_state_percent": {"Se 4p": 98, "the rest": 2}, "shares_of_the_lowest_empty_state_percent": {"Cr 3d": 51, "Se 4p": 32, "Y 4d": 6, "the rest": 12}, "other_spins_edge_below_the_valence_band_top_eV": 0.05, "other_spins_edge_above_the_conduction_band_bottom_eV": 0.55, "top_and_bottom_have_opposite_spins": false}, "ground_state": {"method": "r²SCAN+rVV10", "program": "our DFT code", "energy_above_hull_meV_per_atom": 43, "magnetic_order": "ferromagnetic", "kind_of_order_is_decided_in_this_method": false}, "notes_on_the_results": {"notes": ["Part of Y 4d lies far down, among the s bands, which pull its lower mark down to −11.2 eV, and can pull its centre too, which comes out at −2.87 eV, so neither is given as a value.", "The highest energy at which Rb 4p holds most of the states is −10.39 eV, and the next band begins 6.55 eV above that.", "The remaining notes are on the crystal's structure and ground state.", "The magnetic order is undecided, since the lowest states are too close to rank with confidence.", "The gap depends on the order: in r²SCAN+rVV10 and on the same k-points, another state, with opposed spins and no net moment, has a gap that is 0.07 eV wider."]}, "run_times": {"this_property": ["Our DFT code, r²SCAN+rVV10 single point with density of states (12 atoms, 100 k-points, 700-point k-mesh for the density of states, spin-polarised): 1.7 min on 16 vCPUs (Intel Xeon)."]}}